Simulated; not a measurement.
{"formula": "Ag3Bi8S13", "space_group": "C2/m", "property": "electric field gradients and quadrupole couplings", "method": {"name": "r²SCAN+rVV10", "program": "dft", "known_error": "In our tests on 74 crystals, 83 quadrupole couplings of various elements lay typically 10% from the measured ones, and within 25% four times in five, though small ones can be far off."}, "notes": ["The gradients are for atoms at rest. Vzz is the tensor's principal value of largest size. A coupling is the size of eQVzz/h, for the isotope's tabulated quadrupole moment Q (Stone, IAEA, INDC(NDS)-0833, 2021, and for Bi arXiv:2503.19488). A site's number counts its element's sites in the structure's order. The gradients are calculated with harder PAW data than usual, which can change the gradients at elements other than Bi by about a tenth.", "Spin–orbit coupling is left out, which can move the gradients at and beside Bi. In our tests it moved some heavy elements' by next to nothing, and Bi's in Bi₂Se₃ by over half."], "caution": "Some of these results are doubtful; see the notes after them.", "values": {"sites": {"Ag1": {"Vzz_1e21_V_per_m2": -9.59, "asymmetry": 0.35}, "Ag2": {"Vzz_1e21_V_per_m2": -3.27, "asymmetry": 0.42}, "Bi1": {"Vzz_1e21_V_per_m2": 18.8, "asymmetry": 0.21, "Vzz_axis": "along b", "isotope": "209Bi", "quadrupole_coupling_size_MHz": 192, "highest_NQR_line_MHz": 31.9}, "Bi2": {"Vzz_1e21_V_per_m2": -22.4, "asymmetry": 0.04, "Vzz_axis": "at 90° to its shortest bond (to S)", "isotope": "209Bi", "quadrupole_coupling_size_MHz": 229, "highest_NQR_line_MHz": 38.1}, "Bi3": {"Vzz_1e21_V_per_m2": -34.4, "asymmetry": 0.03, "Vzz_axis": "towards a neighbouring S", "isotope": "209Bi", "quadrupole_coupling_size_MHz": 351, "highest_NQR_line_MHz": 58.5}, "Bi4": {"Vzz_1e21_V_per_m2": 14.7, "asymmetry": 0.97, "isotope": "209Bi", "quadrupole_coupling_size_MHz": 150, "highest_NQR_line_MHz": 23.0}, "S1": {"Vzz_1e21_V_per_m2": -6.6, "asymmetry": 0.31, "isotope": "33S", "quadrupole_coupling_size_MHz": 11.1, "highest_NQR_line_MHz": 5.63}, "S2": {"Vzz_1e21_V_per_m2": -1.63, "asymmetry": 0.29, "isotope": "33S", "quadrupole_coupling_size_MHz": 2.74, "highest_NQR_line_MHz": 1.39}, "S3": {"Vzz_1e21_V_per_m2": 6.36, "asymmetry": 0.27, "isotope": "33S", "quadrupole_coupling_size_MHz": 10.7, "highest_NQR_line_MHz": 5.4}, "S4": {"Vzz_1e21_V_per_m2": 1.81, "asymmetry": 0.48, "isotope": "33S", "quadrupole_coupling_size_MHz": 3.04, "highest_NQR_line_MHz": 1.58}, "S5": {"Vzz_1e21_V_per_m2": -6.86, "asymmetry": 0.31, "isotope": "33S", "quadrupole_coupling_size_MHz": 11.5, "highest_NQR_line_MHz": 5.85}, "S6": {"Vzz_1e21_V_per_m2": 5.45, "asymmetry": 0.66, "isotope": "33S", "quadrupole_coupling_size_MHz": 9.15, "highest_NQR_line_MHz": 4.89}, "S7": {"Vzz_1e21_V_per_m2": -2.8, "asymmetry": 0.45, "isotope": "33S", "quadrupole_coupling_size_MHz": 4.69, "highest_NQR_line_MHz": 2.42}}}, "structure": {"cell": {"a": 13.013, "b": 4.14, "c": 21.453, "beta": 93.75}, "sites": [["Ag", "2a", 0, 0, 0], ["Ag", "4i", 0.4131, 0, 0.6261], ["Bi", "4i", 0.0321, 0, 0.2146], ["Bi", "4i", 0.1386, 0, 0.5405], ["Bi", "4i", 0.2549, 0, 0.9175], ["Bi", "4i", 0.3104, 0, 0.2961], ["S", "2d", 0, 0.5, 0.5], ["S", "4i", 0.0535, 0, 0.6564], ["S", "4i", 0.103, 0, 0.1036], ["S", "4i", 0.2219, 0, 0.4222], ["S", "4i", 0.3291, 0, 0.7374], ["S", "4i", 0.357, 0, 0.0262], ["S", "4i", 0.3933, 0, 0.1859]], "relaxed_in": "r²SCAN+rVV10", "starting_structure": "a calculated one from the Materials Project"}, "ground_state": {"method": "r²SCAN+rVV10", "program": "dft", "energy_above_hull_meV_per_atom": 38, "magnetic_order": "none"}, "notes_on_the_results": {"notes": ["By Löwdin's projections, Bi1's p orbital along the axis of Vzz holds 0.71 electrons, and the two across it 0.76 each on average; Bi2's p orbital along the axis of Vzz holds 0.81 electrons, and the two across it 0.72 each on average; Bi3's p orbital along the axis of Vzz holds 0.79 electrons, and the two across it 0.71 each on average. These counts move charge from anions to cations, so they compare only between sites with like neighbours, and to about 0.03 electron. In our tests an imbalance of under 0.2 electron followed the gradient poorly.", "At Ag1, Ag2, S1, S2, S3, S4, S5, S6 and S7, a coarser mesh of k-points may change the gradient by up to a quarter, or by 0.04 × 10²¹ V/m² where it is small.", "Where the asymmetry is near 1, Vzz's sign and axis say little.", "The remaining notes are on the crystal's structure and ground state.", "The ground state's Fermi level lies about 0.6 eV above a gap of about 0.5 eV, with 1 electron between them for every 24 atoms."]}, "run_times": {"this_property": ["r²SCAN+rVV10 single point with electric field gradients, 2 runs (24 atoms, 800 eV cutoff): 2.6 min (160 k-points) and 6.0 min (375 k-points) on 16 vCPUs (Intel Xeon).", "r²SCAN+rVV10 single point (24 atoms, 160 k-points): 60 s on 16 vCPUs (Intel Xeon).", "Together these used 2.6 vCPU-hours."]}}